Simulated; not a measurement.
{"formula": "Ga2Ge2O7", "space_group": "C2/m", "property": "refractive index and optical absorption", "method": {"name": "r²SCAN by independent particles, moved to HSE06's gap, without excitons, local fields, phonons or spin–orbit coupling", "program": "dft", "known_error": "In our tests on 54 crystals with direct gaps over 1.2 eV, it missed the refractive index measured below the gap by 3% on average, while Abbe numbers were about a quarter too high, and absorption near the edge was often only half the measured."}, "notes": ["The remaining notes are on the crystal's structure and ground state.", "The gap in r²SCAN is typically 20 to 30% too narrow, by our tests."], "caution": "The crystal's structure or ground state is in some doubt; see the notes after the results.", "structure": {"cell": {"a": 6.114, "b": 8.454, "c": 4.888, "beta": 101.78}, "sites": [["Ga", "4g", 0, 0.309, 0], ["Ge", "4i", 0.2488, 0, 0.3944], ["O", "2c", 0, 0, 0.5], ["O", "4i", 0.4291, 0, 0.7354], ["O", "8j", 0.2362, 0.1771, 0.2017]], "relaxed_in": "r²SCAN", "starting_structure": "a calculated one from the Open Quantum Materials Database"}, "values": {"refractive_index_at_long_wavelengths": 1.82, "electronic_permittivity": 3.3, "refractive_index_at_589_nm": 1.84, "refractive_index_at_589_nm_by_polarisation": {"at 25° from c": 1.83, "along b": 1.83, "at 13° from a": 1.87}, "birefringence_at_long_wavelengths": 0.039, "birefringence_at_589_nm": 0.041, "abbe_number": 47, "onset_of_direct_absorption_at_1_per_μm_eV": 4.79, "onset_above_band_gap_eV": 0.33, "onset_of_direct_absorption_at_10_per_μm_eV": 5.83, "direct_absorption_at_589_nm_per_μm": 0, "efficiency_of_an_ideal_solar_cell_0.5_μm_thick_by_direct_absorption_percent": 0.0}, "ground_state": {"method": "r²SCAN", "program": "dft", "energy_above_hull_meV_per_atom": 82, "magnetic_order": "none"}, "notes_on_the_results": {"notes": ["Every transition is moved up by 1.15 eV, which makes the least direct gap 4.58 eV, as in HSE06. The band gap in HSE06 is 4.46 eV, and without phonons nothing is absorbed between the two.", "The transition across r²SCAN's least direct gap, at Γ, is weak: its Kane energy 2|p|²/m is 0.52 eV, as a mean over polarisations. The first transition at that point whose mean Kane energy is 1 eV or more lies 0.14 eV higher.", "Some polarisation reaches 1 per μm at 4.74 eV, and at 4.94 eV all of them do, a spread of 0.20 eV. The first polarisation lies nearly perpendicular to the bc plane and the last along b, 90° apart.", "The onsets share the error of HSE06's gap. In our tests on crystals other than halides to which it gave 4 to 6 eV, HSE06 missed 14 measured band gaps by 0.4 eV on average, nearly always too narrow, and 28 edges of absorption by as much, either way.", "The remaining notes are on the crystal's structure and ground state.", "Another structure of this formula, one built by analogy in space group C2/c, lies 47 meV per atom below the crystal."]}, "run_times": {"this_property": ["HSE06 single point with band energies (11 atoms, 48 k-points, bands at 5 k-points): 15 s on 16 vCPUs (AMD EPYC).", "r²SCAN single point with independent-particle optics, 2 runs (11 atoms, 144 k-points): 10 s (1 k-point for the optics, 17 empty bands) and 3.0 min (30 empty bands) on 4 vCPUs (AMD EPYC).", "Together these used 17 vCPU-minutes."]}}